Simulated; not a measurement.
{"formula": "NpBe13", "space_group": "Fm-3c", "property": "a calculation that gave no result", "of": {"calculation": "a swap", "settings": {"elements": "metals"}}, "method": {"name": "a swap, for the crystal as relaxed in r²SCAN", "program": "dft"}, "notes": ["The remaining notes are on the crystal's structure and ground state.", "A partly filled 5f shell has several states in r²SCAN, and a calculation can end in one that is up to 0.1 eV per atom above the lowest, with another gap and another ranking of the magnetic orders. In our tests, r²SCAN's volumes for metals with moments on uranium, plutonium or americium ran from 6% too small to 15% too large.", "The ground state's moments on neptunium are the spins alone, without the orbital moments that spin–orbit coupling brings. The real moments on neptunium, and their order, may be quite different, and in many such metals they vanish.", "DFT can miss strong correlation in the 5f bands of neptunium, so the real states at the Fermi level may be quite different.", "r²SCAN can give a metal moments that are too large, or that the real one lacks, and can choose the wrong order."], "caution": "The crystal's structure or ground state is in some doubt; see the notes after the results.", "structure": {"cell": {"a": 10.242}, "sites": [["Np", "8a", 0.25, 0.25, 0.25], ["Be", "8b", 0, 0, 0], ["Be", "96i", 0, 0.1141, 0.1761]], "relaxed_in": "r²SCAN", "starting_structure": "a calculated one from the Materials Project"}, "ground_state": {"method": "r²SCAN", "program": "dft", "energy_above_hull_meV_per_atom": 0, "magnetic_order": "antiferromagnetic"}, "notes_on_the_results": {"notes": ["It was stopped before it finished.", "The remaining notes are on the crystal's structure and ground state.", "A distortion to a lower symmetry strains the crystal by up to 0.3% and shifts atoms by up to 0.01 Å, which is averaged out in the structure that is given."]}, "run_times": {"this_calculation": ["Choice of a supercell: 1 s on 16 vCPUs (AMD EPYC).", "The learned potential PET-OMat, relaxations of a supercell with an antisite pair (168 atoms, 10 defect positions): 4.4 min on 16 vCPUs (AMD EPYC).", "r²SCAN single point, 2 runs (56 atoms, spin-polarised): 3.5 min (54 k-points) and 12 min (360 k-points) on 16 vCPUs (AMD EPYC).", "r²SCAN single point, 4 runs (168 atoms, 18 k-points, spin-polarised): 2.0 to 4.0 h each on 32 vCPUs (AMD EPYC), summing to 12 h.", "r²SCAN relaxation in a fixed cell, unfinished, 4 runs (168 atoms, 18 k-points, spin-polarised): 11 h each on 16 vCPUs, summing to 42 h.", "r²SCAN relaxation in a fixed cell, 5 runs (168 atoms, 18 k-points, spin-polarised): from 2.5 h (5 steps) to 3.6 h (7 steps) on 16 vCPUs (AMD EPYC), summing to 14 h.", "r²SCAN relaxation in a fixed cell, with its SCF unconverged (168 atoms, 18 k-points, spin-polarised, 17 steps): 8.6 h on 16 vCPUs (AMD EPYC).", "r²SCAN single point, with its SCF unconverged, 5 runs (168 atoms, 18 k-points, spin-polarised): 38 to 45 min each on 16 vCPUs (AMD EPYC), summing to 3.4 h.", "r²SCAN single point, unfinished (168 atoms, 18 k-points, spin-polarised): 5.0 h on 32 vCPUs (AMD EPYC).", "Together these used 1656 vCPU-hours."]}}